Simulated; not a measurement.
{"material": "amorphous SiO₂/largely crystalline HfO₂ with an oxide layer of Zr, at 10.9×10¹⁴ cations/cm²", "family": "thinner and thicker dipole layers between amorphous silica and largely crystalline hafnia", "design": {"dopant": "Zr", "codopant": null, "share": 50, "cations": 12}, "added_cations_1e14_per_cm2": {"Zr": 10.88}, "method": "Learned potentials made this structure. NEP89 quenched the two films, and PET-MAD relaxed them, and then, with every mass set to 25 u, melted the middle of the stack at 5000 K, held it at 3200 K for 4.5 ps, cooled it to 1400 K in 9 ps and then to 100 K, and relaxed it. r²SCAN at 500 eV (PAW, Γ point, dipole correction) then relaxed it for up to 12 steps, towards 0.12 eV/Å. Atoms tagged 0 stayed where the potentials put them, and those tagged 2 moved as one body. The undoped stacks' and crystalline oxides' values were calculated beforehand in the DFT code, with the same PAW files. A threshold shift is the vacuum step of a blank, which is the same stack with a layer of HfO₂, less this stack's. The blank's layer has as many cations as this one. What HSE06 adds to the blank is taken from a blank with eight. No cell was tested for whether bonds still join the silica to the hafnia.", "check_against_measurements": "At this dose the method failed its check. With La, Al and Y, mean shifts from the blank were 0.37 V off, where predicting no shift gives 0.29, though the three came out in the measured order. From the stack with no layer, which wasn't the check's zero, they were 0.20 V off. The measured values were interpolated or scaled from other doses, and the other elements and quantities are unchecked at this one. No measured shift was compared for Zr.", "limits": "There is no silicon channel, gate metal or fixed charge, and the layer was put at the interface by hand. The potentials have no explicit long-range electrostatics. PET-MAD's energies favour large dipoles more than r²SCAN's do, so it probably exaggerates differences between layers. The slab's free faces can set its gap. The melt's height is fixed by an assumed volume for each oxide, which the added thickness mostly repeats.", "note": "This is one small glass. Its step scatters from glass to glass by 0.6 to 1.2 V, depending on the layer, so only the mean of many is a prediction. A state's shares are as the DFT code divides it among the atoms, and another division would give other shares.", "zero_of_the_shifts": "The blank only adds HfO₂ to HfO₂, which should shift nothing, yet its vacuum step lies 0.41 ± 0.05 V from that of the stack with no layer, for an unknown cause. So the zero of these shifts is unsure by about that much, and those from the blank were mostly more negative than the measured ones. This layer's mean shift is negative from the blank and positive from the stack with no layer, so the calculation doesn't show which way it moves a threshold.", "threshold_shift_of_all_cells_V": {"mean": -0.118, "standard_error": 0.066, "cells": 128, "mean_from_the_stack_with_no_layer": 0.292}, "r2SCAN": {"vacuum_step_hafnia_less_silica_eV": -1.009, "slab_gap_eV": 4.295, "highest_filled_state_shares": {"O": 0.95, "Si": 0.01, "Hf": 0.01, "Zr": 0.03}, "lowest_empty_state_shares": {"O": 0.32, "Si": 0.01, "Hf": 0.01, "Zr": 0.66}, "threshold_shift_V": -0.331, "largest_force_left_eV_per_angstrom": 0.08, "dopants": {"Zr": {"effective_coordination_number": 5.19, "oxygen_bond_angstrom": 2.076, "share_of_its_oxygens_on_Si": 0.38, "share_of_its_oxygens_on_Hf": 0.36}}, "Si_O_Si_bridges": 39, "oxygens_on_one_Si": 18, "O_O_bonds": 0}, "structure_from_the_learned_potentials": {"cell_angstrom": [10.5, 10.5, 30.0], "elements": "O O O O O O O O O O Si O O Si O Si O Si Si Si O O Si O Si Si O O O O O O O O O Si Si Si Si O O O O Si Si Si Si O O O O O O Si O Si Si Si O Si Si O O O Si O O O O O O O Hf O O Hf O O O Hf Hf O Hf O Hf Hf Hf Hf O Hf O O Hf O O O Hf Hf Hf O O O O O O O O O O O O Hf Hf O Hf Hf O O O Hf O O Hf O O O O O Hf O O O O O O Hf O O Hf O O O O Hf Zr O O Zr O O Zr O O O O O Zr O Zr O O O O Zr O Zr Zr O Zr Zr Zr O Zr O O O O O O O", "tags": "000000101001100110010111001110000001011111110011010100101011101010111111111211222211112211212122112222211112221211221211111121212122122122112222111111111111111111111111111111111111", "positions_angstrom": [[5.554, 1.892, 5.988], [6.562, 4.452, 5.479], [10.26, 9.547, 7.425], [0.335, 1.472, 8.544], [4.855, 10.169, 7.352], [3.696, 0.195, 5.011], [6.064, 9.57, 14.389], [0.95, 10.071, 5.098], [10.383, 7.896, 11.6], [6.982, 8.707, 7.453], [5.445, 3.518, 6.282], [8.769, 8.758, 14.422], [3.535, 3.492, 11.316], [2.313, 3.588, 5.915], [0.058, 5.784, 7.69], [4.294, 6.298, 9.183], [5.768, 5.634, 9.445], [0.138, 5.9, 6.076], [1.889, 1.726, 8.147], [5.897, 9.821, 11.273], [4.656, 7.613, 8.257], [2.892, 5.647, 8.551], [3.8, 7.671, 11.857], [7.903, 3.938, 9.604], [2.177, 0.62, 5.471], [10.296, 10.442, 8.753], [1.59, 6.728, 17.84], [2.497, 1.175, 12.429], [9.79, 0.58, 12.149], [8.821, 9.131, 5.394], [3.919, 3.954, 5.824], [5.776, 3.847, 7.872], [0.394, 7.495, 5.726], [2.238, 0.575, 7.08], [6.264, 9.827, 5.212], [7.791, 3.523, 11.188], [7.304, 8.705, 5.839], [2.487, 2.26, 11.179], [1.254, 5.892, 8.868], [6.034, 1.716, 15.374], [8.898, 0.13, 9.566], [0.622, 5.35, 12.743], [3.902, 6.956, 13.328], [0.254, 4.342, 11.484], [7.601, 5.665, 5.922], [6.919, 4.729, 8.676], [8.535, 0.491, 11.123], [6.52, 4.225, 11.86], [7.612, 5.646, 7.544], [3.881, 6.448, 10.788], [9.173, 5.46, 5.475], [0.799, 9.806, 9.884], [2.057, 3.175, 7.463], [10.387, 9.056, 5.882], [2.47, 8.514, 11.504], [5.102, 0.3, 5.868], [3.142, 6.262, 17.488], [5.566, 8.991, 8.218], [0.683, 4.966, 10.06], [1.073, 8.403, 10.636], [7.294, 5.924, 15.167], [7.103, 7.134, 5.385], [5.186, 0.538, 12.023], [1.957, 2.213, 5.049], [7.375, 8.999, 15.196], [1.336, 4.87, 5.565], [5.749, 9.658, 9.666], [5.194, 8.47, 11.844], [0.993, 2.898, 11.518], [1.271, 7.411, 9.381], [2.624, 1.724, 9.624], [7.759, 1.912, 11.216], [4.919, 2.873, 19.601], [6.653, 3.973, 19.362], [4.844, 6.891, 21.305], [1.389, 7.16, 23.456], [3.8, 6.383, 19.017], [8.31, 1.631, 21.287], [8.388, 5.794, 24.932], [10.139, 4.495, 24.561], [4.891, 1.911, 23.459], [4.891, 5.792, 24.928], [10.14, 5.412, 20.827], [10.096, 1.53, 19.456], [10.118, 0.182, 20.897], [8.337, 8.134, 19.714], [6.637, 9.744, 24.558], [6.642, 4.498, 24.559], [8.358, 9.571, 21.177], [6.639, 0.213, 20.884], [6.637, 8.271, 23.166], [1.446, 1.6, 21.3], [1.388, 1.909, 23.46], [1.464, 6.882, 21.015], [1.388, 8.6, 24.981], [8.387, 0.542, 24.936], [5.01, 8.085, 19.677], [1.273, 8.187, 19.43], [10.137, 9.746, 24.559], [3.14, 3.021, 23.175], [10.139, 3.021, 23.173], [8.386, 8.601, 24.978], [4.892, 3.351, 24.986], [6.701, 6.805, 19.382], [10.062, 9.254, 19.361], [4.922, 9.552, 21.127], [4.908, 4.354, 21.124], [4.885, 0.542, 24.931], [10.139, 8.271, 23.169], [3.139, 8.272, 23.169], [1.395, 2.131, 17.56], [8.388, 7.159, 23.454], [3.173, 5.384, 20.825], [1.369, 9.582, 21.04], [4.888, 7.16, 23.454], [3.14, 4.495, 24.561], [1.62, 9.684, 17.165], [1.39, 5.79, 24.93], [9.883, 6.695, 19.244], [6.68, 5.41, 20.844], [8.419, 6.884, 21.335], [10.274, 0.684, 15.475], [4.55, 8.113, 14.885], [3.166, 1.276, 19.254], [8.39, 3.352, 24.986], [3.162, 8.981, 19.39], [10.136, 5.742, 22.974], [3.261, 4.848, 16.742], [8.389, 1.909, 23.461], [4.898, 1.602, 21.268], [1.388, 3.349, 24.989], [3.131, 0.493, 22.975], [7.64, 9.94, 16.461], [3.139, 5.744, 22.975], [10.134, 0.493, 22.976], [3.144, 0.08, 20.891], [4.888, 8.6, 24.982], [6.636, 0.494, 22.975], [8.405, 2.822, 19.528], [6.653, 1.457, 19.264], [1.386, 0.541, 24.933], [6.64, 5.744, 22.971], [6.642, 3.022, 23.172], [3.137, 9.747, 24.559], [4.66, 4.446, 12.6], [6.67, 9.291, 19.306], [8.202, 5.547, 16.452], [1.304, 4.698, 14.6], [5.96, 5.008, 14.964], [8.455, 4.324, 21.043], [9.89, 7.3, 13.451], [9.195, 4.079, 11.755], [8.271, 6.147, 13.872], [4.959, 2.648, 17.538], [3.882, 7.404, 16.589], [0.757, 9.325, 13.976], [3.04, 0.65, 17.207], [6.647, 7.49, 15.455], [10.264, 2.446, 16.5], [3.196, 4.513, 14.197], [3.335, 1.754, 15.491], [3.538, 9.712, 14.605], [1.348, 4.343, 21.083], [1.358, 2.778, 19.602], [7.49, 9.843, 11.606], [4.551, 3.482, 15.688], [6.531, 1.01, 17.148], [0.551, 2.801, 14.414], [0.705, 0.832, 13.46], [4.72, 0.804, 13.98], [9.991, 6.103, 17.202], [0.443, 6.708, 15.101], [0.134, 9.244, 15.901], [8.433, 2.32, 17.417], [9.52, 8.009, 17.028], [10.144, 4.058, 19.111], [3.124, 3.857, 19.429], [4.867, 2.835, 13.606], [0.314, 4.415, 16.373], [4.856, 10.366, 17.282]]}, "structure_after_r2SCAN": {"cell_angstrom": [10.5, 10.5, 30.0], "elements": "O O O O O O O O O O Si O O Si O Si O Si Si Si O O Si O Si Si O O O O O O O O O Si Si Si Si O O O O Si Si Si Si O O O O O O Si O Si Si Si O Si Si O O O Si O O O O O O O Hf O O Hf O O O Hf Hf O Hf O Hf Hf Hf Hf O Hf O O Hf O O O Hf Hf Hf O O O O O O O O O O O O Hf Hf O Hf Hf O O O Hf O O Hf O O O O O Hf O O O O O O Hf O O Hf O O O O Hf Zr O O Zr O O Zr O O O O O Zr O Zr O O O O Zr O Zr Zr O Zr Zr Zr O Zr O O O O O O O", "tags": "000000101001100110010111001110000001011111110011010100101011101010111111111211222211112211212122112222211112221211221211111121212122122122112222111111111111111111111111111111111111", "positions_angstrom": [[5.554, 1.892, 5.988], [6.562, 4.452, 5.479], [10.26, 9.547, 7.425], [0.335, 1.472, 8.544], [4.855, 10.169, 7.352], [3.696, 0.195, 5.011], [6.311, 9.559, 14.25], [0.95, 10.071, 5.098], [10.524, 7.829, 11.425], [6.982, 8.707, 7.453], [5.445, 3.518, 6.282], [9.012, 8.716, 14.26], [3.719, 3.385, 11.138], [2.313, 3.588, 5.915], [0.058, 5.784, 7.69], [4.314, 6.288, 9.164], [5.785, 5.628, 9.465], [0.138, 5.9, 6.076], [1.889, 1.726, 8.147], [5.973, 9.741, 11.268], [4.656, 7.613, 8.257], [2.954, 5.609, 8.499], [3.826, 7.672, 11.82], [7.952, 3.899, 9.522], [2.177, 0.62, 5.471], [10.296, 10.442, 8.753], [1.922, 6.658, 17.585], [2.601, 1.109, 12.303], [9.881, 0.523, 12.091], [8.821, 9.131, 5.394], [3.919, 3.954, 5.824], [5.776, 3.847, 7.872], [0.394, 7.495, 5.726], [2.238, 0.575, 7.08], [6.264, 9.827, 5.212], [7.933, 3.491, 11.106], [7.304, 8.705, 5.839], [2.623, 2.198, 11.076], [1.321, 5.908, 8.79], [6.414, 1.741, 15.122], [8.902, 0.09, 9.553], [0.79, 5.316, 12.632], [3.777, 7.078, 13.325], [0.397, 4.314, 11.386], [7.601, 5.665, 5.922], [6.919, 4.729, 8.676], [8.589, 0.454, 11.116], [6.72, 4.266, 11.783], [7.612, 5.646, 7.544], [3.903, 6.417, 10.782], [9.173, 5.46, 5.475], [0.852, 9.831, 9.83], [2.057, 3.175, 7.463], [10.387, 9.056, 5.882], [2.591, 8.577, 11.333], [5.102, 0.3, 5.868], [3.473, 6.24, 17.261], [5.566, 8.991, 8.218], [0.779, 5.016, 10.001], [1.192, 8.409, 10.488], [7.561, 5.918, 14.994], [7.103, 7.134, 5.385], [5.24, 0.468, 11.956], [1.957, 2.213, 5.049], [7.63, 8.975, 15.039], [1.336, 4.87, 5.565], [5.784, 9.598, 9.674], [5.288, 8.38, 11.879], [1.162, 2.897, 11.376], [1.415, 7.454, 9.211], [2.709, 1.629, 9.546], [7.836, 1.886, 11.2], [5.325, 2.899, 19.333], [7.066, 4.001, 19.089], [5.276, 6.893, 20.984], [1.797, 7.15, 23.133], [4.166, 6.364, 18.759], [8.721, 1.62, 20.985], [8.796, 5.785, 24.608], [10.547, 4.485, 24.237], [5.299, 1.901, 23.136], [5.299, 5.782, 24.605], [10.547, 5.415, 20.541], [10.484, 1.569, 19.144], [10.503, 0.188, 20.57], [8.734, 8.144, 19.314], [7.045, 9.734, 24.235], [7.05, 4.489, 24.236], [8.755, 9.565, 20.822], [7.035, 0.184, 20.575], [7.045, 8.261, 22.843], [1.857, 1.59, 20.976], [1.796, 1.899, 23.137], [1.887, 6.873, 20.723], [1.796, 8.59, 24.658], [8.795, 0.532, 24.612], [5.404, 8.086, 19.35], [1.653, 8.221, 19.094], [10.545, 9.736, 24.236], [3.548, 3.011, 22.851], [10.547, 3.011, 22.849], [8.794, 8.591, 24.655], [5.3, 3.342, 24.662], [7.092, 6.808, 19.031], [10.45, 9.299, 19.029], [5.322, 9.538, 20.808], [5.307, 4.363, 20.823], [5.293, 0.532, 24.608], [10.547, 8.261, 22.846], [3.547, 8.262, 22.846], [1.775, 1.996, 17.277], [8.796, 7.149, 23.13], [3.547, 5.373, 20.534], [1.758, 9.582, 20.705], [5.296, 7.15, 23.131], [3.548, 4.485, 24.238], [1.855, 9.478, 17.031], [1.798, 5.781, 24.606], [10.32, 6.717, 19.006], [7.081, 5.449, 20.531], [8.793, 6.894, 20.996], [10.62, 0.559, 15.345], [4.78, 8.141, 14.722], [3.551, 1.262, 18.929], [8.798, 3.342, 24.662], [3.566, 8.998, 19.056], [10.544, 5.733, 22.65], [3.601, 4.852, 16.482], [8.797, 1.899, 23.137], [5.278, 1.588, 20.963], [1.796, 3.339, 24.665], [3.539, 0.484, 22.651], [7.986, 9.954, 16.251], [3.547, 5.734, 22.651], [10.542, 0.483, 22.652], [3.547, 0.073, 20.568], [5.296, 8.59, 24.659], [7.044, 0.484, 22.651], [8.786, 2.846, 19.274], [7.044, 1.484, 19.012], [1.794, 0.531, 24.61], [7.048, 5.734, 22.648], [7.05, 3.012, 22.848], [3.545, 9.737, 24.236], [4.827, 4.384, 12.386], [7.048, 9.308, 18.968], [8.5, 5.459, 16.23], [1.572, 4.644, 14.426], [6.213, 5.04, 14.757], [8.863, 4.326, 20.767], [10.132, 7.259, 13.296], [9.353, 4.01, 11.647], [8.499, 6.15, 13.68], [5.485, 2.777, 17.283], [4.231, 7.421, 16.434], [0.961, 9.169, 13.824], [3.331, 0.47, 16.916], [6.911, 7.476, 15.325], [10.606, 2.365, 16.303], [3.444, 4.491, 13.961], [3.69, 1.785, 15.356], [3.758, 9.778, 14.716], [1.729, 4.312, 20.756], [1.784, 2.753, 19.285], [7.562, 9.79, 11.599], [4.901, 3.516, 15.494], [6.915, 1.07, 16.918], [0.797, 2.726, 14.243], [0.874, 0.706, 13.334], [5.008, 0.823, 13.936], [10.288, 5.97, 17.034], [0.627, 6.644, 15.003], [0.326, 9.095, 15.781], [8.766, 2.301, 17.157], [9.67, 7.91, 16.936], [10.5, 4.106, 18.757], [3.522, 3.85, 19.125], [5.113, 2.806, 13.417], [0.681, 4.327, 16.201], [5.222, 10.442, 17.047]]}, "run_times": ["melt and quench of 2 cells with the learned potential PET-MAD, 64 runs (180 atoms): 3,702 to 5,894 s each on 4 vCPUs (AMD EPYC, Intel Xeon).", "r²SCAN relaxation, 128 runs (180 atoms): 91 to 1,520 s each on 16 vCPUs (AMD EPYC, Intel Xeon).", "HSE06 single point, 4 runs (180 atoms): 464 to 622 s each on 16 vCPUs (AMD EPYC)."]}